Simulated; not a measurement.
{"formula": "HfSi", "space_group": "Pnma", "property": "relaxed structure and formation energy", "method": {"name": "r²SCAN", "program": "dft", "known_error": "On alloys and other crystals with few anions or none in our tests, it missed measured formation enthalpies by 0.05 eV per atom and volumes by 1.5% on average."}, "notes": ["A learned potential took the relaxation's first steps, and DFT finished it. No distortion of lower symmetry was looked for, except any that an order of spins or orbitals brings, so the crystal may be unstable against one.", "The values with spin–orbit coupling rest on a further run, with no atom moved. All the others leave it out.", "The hull is built from a list of measured and predicted phases of these elements, in the same method. Most of those were relaxed by a learned potential and then loosely by DFT, which in a few left the potential's cell as it was.", "In our tests the cohesive energies of 22 transition metals missed by 0.4 eV per atom on average, and a compound carries its elements' errors in proportion.", "The states at the Fermi level are averaged over about 0.1 eV.", "The formation energy is relative to hcp Hf and diamond Si."], "caution": "Some of these results are doubtful; see the notes after them.", "values": {"formation_energy_eV_per_atom": -0.857, "energy_above_hull_meV_per_atom": 0, "cohesive_energy_eV_per_atom": 6.37, "band_gap_eV": 0.0, "states_at_fermi_level_per_eV_per_atom": 0.19, "unenhanced_sommerfeld_coefficient_mJ_per_K2_per_mol_of_atoms": 0.45, "density_g_per_cm3": 10.14, "volume_Å3_per_atom": 16.92, "magnetic_order": "none", "formation_energy_with_spin_orbit_eV_per_atom": -0.862, "band_gap_with_spin_orbit_eV": 0.0, "states_at_fermi_level_with_spin_orbit_per_eV_per_atom": 0.17, "dimensions_of_bonding": 3, "is_polar": false, "nearest_neighbours_Å": {"Si–Si": 2.45, "Hf–Si": 2.7}, "neighbours": {"Hf": "7 Si (5 at 2.70, 1 at 2.83 and 1 at 2.88 Å) and 6 Hf (2 at 3.33 and 4 at 3.38 Å)", "Si": "2 Si at 2.45 Å (100° apart) and 7 Hf (5 at 2.70, 1 at 2.83 and 1 at 2.88 Å)"}, "lowest_mixture_of_other_formulas": [{"formula": "Hf5Si4", "space_group": "P4_12_12", "share_of_atoms": 0.75, "formation_energy_eV_per_atom": -0.844, "structure_is_from": "the Materials Project"}, {"formula": "HfSi2", "space_group": "Cmcm", "share_of_atoms": 0.25, "formation_energy_eV_per_atom": -0.562, "structure_is_from": "the Materials Project"}], "energy_above_that_mixture_meV_per_atom": -84}, "measured": ["Measured at an unlisted temperature: a = 6.889 Å, b = 3.772 Å and c = 5.223 Å (Russian Metallurgy, page 128, 1969; COD 1538648). The relaxed volume is 0.3% smaller. In the measured cell, the relaxed fractional coordinates put every atom within 0.06 Å of its measured place.", "Measured: density 10.28 g/cm³ (X-ray).", "Measured: density 10.27 g/cm³ (FeB type).", "Measured: formation enthalpy -142.26 kJ/mol, or -0.73719 eV/atom.", "Measured: formation enthalpy -34 kcal/mol (298 K, listed as formation energy).", "Measured: formation enthalpy -142 kJ/mol, or -0.737 eV/atom (298 K).", "Measured: volume 16.97 Å³/atom (diffraction)."], "structure": {"cell": {"a": 6.872, "b": 3.766, "c": 5.229}, "sites": [["Hf", "4c", 0.1751, 0.25, 0.1256], ["Si", "4c", 0.0433, 0.25, 0.6392]], "relaxed_in": "r²SCAN", "before_relaxation": {"source": "a measured one from the Crystallography Open Database", "space_group": "Pnma", "cell": {"a": 6.889, "b": 3.772, "c": 5.223}, "sites": [["Hf", "4c", 0.178, 0.25, 0.124], ["Si", "4c", 0.04, 0.25, 0.63]]}}, "notes_on_the_results": {"notes": ["Learned potentials relaxed some other structures of this formula and put them higher, and DFT didn't calculate them, so one may still be lower. The nearest is in space group Cmcm, and is estimated to lie about 5 meV per atom higher.", "The relaxed crystal is itself among the listed phases, one from the Materials Project, and the Materials Project or the COD lists a sample in its space group.", "No lower state came from starting with parallel spins.", "It has no gap, as the valence and conduction bands overlap, by at least 0.61 eV.", "With spin–orbit coupling it has no gap, as the valence and conduction bands overlap by at least 0.41 eV. Without it there is none, as they overlap by at least 0.61 eV. The two overlaps come from different k-points, so a change in them needn't all be the coupling's."]}, "run_times": {"relaxation_and_ground_state": ["r²SCAN single point, 5 runs (8 atoms): from 10 s (72 k-points, spin-polarised) to 53 s (240 k-points, spin-polarised, light settings) on 4 vCPUs, summing to 2.3 min.", "r²SCAN relaxation (8 atoms, 280 k-points, 7 steps): 32 s on 16 vCPUs (Intel Xeon).", "r²SCAN single point with band energies, 2 runs (8 atoms, 336 k-points): 8 s (bands at 290 k-points) and 15 s (bands at 881 k-points) on 16 vCPUs (AMD EPYC).", "r²SCAN single point with band energies, 2 runs (8 atoms, 336 k-points): 13 s (bands at 20 k-points) and 18 s (bands at 66 k-points) on 4 vCPUs (Intel Xeon).", "r²SCAN single point with density of states (8 atoms, 192 k-points, 1,536-point k-mesh for the density of states): 7 s on 16 vCPUs (AMD EPYC).", "r²SCAN+SOC single point with density of states (8 atoms, 192 k-points, 1,536-point k-mesh for the density of states): 70 s on 16 vCPUs (AMD EPYC).", "r²SCAN+SOC single point with band energies (8 atoms, 192 k-points, bands at 16 k-points): 25 s on 16 vCPUs (AMD EPYC).", "Together these used 53 vCPU-minutes."]}}